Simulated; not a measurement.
{"formula": "V2Pd9Al", "space_group": "P4/mmm", "property": "plasma frequency and Fermi velocity", "method": {"name": "r²SCAN", "program": "The DFT code and BoltzTraP2 26.3.1", "known_error": "In our tests on 28 metals, its plasma frequencies missed the measured ones by 13% in the median and were mostly too high, most of all in the magnets Fe and FeSn, at 1.7 and 2.6 times the measured."}, "notes": ["BoltzTraP2 interpolated the bands from 1014 irreducible k-points. The sums over the Fermi surface are at 300 K, without spin–orbit coupling. The plasma frequency is Drude's, unscreened. All electrons are taken to have one mean free path λ, which isn't calculated. Correlations that make electrons heavier are left out.", "These are the figures of the magnetic order that is given, and can change much with that order.", "The remaining notes are on the crystal's structure and ground state.", "r²SCAN can give a metal moments that are too large, or that the real one lacks, and can choose the wrong order."], "values": {"plasma_frequency_eV": 3.27, "rms_fermi_velocity_1e5_m_per_s": 3.18, "resistivity_times_mean_free_path_1e-16_ohm_m2": 16.3, "lowest_plasma_frequency_eV": 1.73, "highest_plasma_frequency_eV": 3.81, "resistivity_times_mean_free_path_along_best_axis_1e-16_ohm_m2": 12.3, "resistivity_times_mean_free_path_along_worst_axis_1e-16_ohm_m2": 46.6}, "structure": {"cell": {"a": 3.859, "c": 11.695}, "sites": [["V", "2g", 0, 0, 0.3292], ["Pd", "1c", 0.5, 0.5, 0], ["Pd", "2e", 0, 0.5, 0.5], ["Pd", "2h", 0.5, 0.5, 0.3337], ["Pd", "4i", 0, 0.5, 0.1678], ["Al", "1a", 0, 0, 0]], "relaxed_in": "r²SCAN", "starting_structure": "a calculated one from the Alexandria database"}, "ground_state": {"method": "r²SCAN", "program": "dft", "energy_above_hull_meV_per_atom": 4, "magnetic_order": "antiferromagnetic"}, "notes_on_the_results": {"notes": ["The plasma frequency is 3.81 eV in the ab plane and 1.73 along c, with a root mean square of 3.27. On their own k-mesh, these sums have 0.59 states per eV and atom at the Fermi level.", "The resistivity times λ is 12.3 × 10⁻¹⁶ Ω m² in the ab plane and 46.6 along c, with a harmonic mean of 16.3."]}, "run_times": {"this_property": ["r²SCAN single point with band energies, 18 runs (24 atoms, 294 k-points, spin-polarised): from 54 s (bands at 32 k-points) to 2.4 min (bands at 160 k-points) on 16 vCPUs (AMD EPYC), summing to 34 min.", "BoltzTraP2, band interpolation and Boltzmann transport, 5 runs (24 atoms, 32 bands): from 7 s (72 irreducible k-points) to 25 s (1,014 irreducible k-points) on 4 vCPUs (AMD EPYC), summing to 63 s.", "Together these used 9.2 vCPU-hours."]}}